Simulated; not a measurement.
{"formula": "SrCaCu2O4", "space_group": "I4/mmm", "property": "relaxed structure and formation energy", "method": {"name": "r²SCAN", "program": "dft", "known_error": "On oxides and halides in our tests, it missed measured formation enthalpies by 0.07 eV per atom and volumes by 1% on average. Its competing phases and elements may have used any of our builds. Put on one zero, their energies agreed within 0.13 meV per atom in nine of ten, but about one magnetic run in fifty ended in another state."}, "notes": ["A learned potential took the relaxation's first steps, and DFT finished it. No distortion of lower symmetry was looked for, except any that an order of spins or orbitals brings, so the crystal may be unstable against one.", "The hull is built from a list of measured and predicted phases of these elements, in the same method. Most of those were relaxed by a learned potential and then loosely by DFT, which in a few left the potential's cell as it was.", "In our tests the cohesive energies of 22 transition metals missed by 0.4 eV per atom on average, and a compound carries its elements' errors in proportion.", "The formation energy is relative to fcc Sr (ferromagnetic in r²SCAN, unlike the real metal; the moments lower that metal by about 8 meV per Sr atom), fcc Ca, fcc Cu and O₂ molecules.", "The relaxed crystal is itself among the listed phases, one from the Materials Project.", "r²SCAN can choose the wrong magnetic order, or give one to a crystal that really has none."], "caution": "Some of these results are doubtful; see the notes after them.", "values": {"formation_energy_eV_per_atom": -1.95, "energy_above_hull_meV_per_atom": 26, "cohesive_energy_eV_per_atom": 4.83, "band_gap_eV": 0.16, "gap_is_direct": false, "least_direct_gap_eV": 0.95, "density_g_per_cm3": 5.32, "volume_Å3_per_atom": 12.45, "magnetic_order": "antiferromagnetic", "kind_of_order_is_decided_in_this_method": true, "net_moment_μB_per_formula_unit": 0.0, "dimensions_of_bonding": 3, "is_polar": false, "nearest_neighbours_Å": {"Cu–O": 1.94, "Ca–O": 2.55, "Sr–O": 2.55}, "neighbours": {"Sr": "8 O at 2.55 Å [SrO₈ cube]", "Ca": "8 O at 2.55 Å [CaO₈ cube]", "Cu": "4 O at 1.94 Å [CuO₄ square]", "O": "2 Cu at 1.94 Å (180° apart), 2 Sr at 2.55 Å and 2 Ca at 2.55 Å"}, "shortest_distances_of_other_pairs_Å": {"Sr–Cu": 3.2, "Ca–Cu": 3.2, "Sr–Ca": 3.31, "Cu–Cu": 3.31}, "lowest_mixture_of_other_formulas": [{"formula": "SrCuO2", "space_group": "Cmcm", "share_of_atoms": 0.5, "formation_energy_eV_per_atom": -1.941, "structure_is_from": "the Materials Project"}, {"formula": "Ca2CuO3", "space_group": "Immm", "share_of_atoms": 0.3, "formation_energy_eV_per_atom": -2.418, "structure_is_from": "the Materials Project"}, {"formula": "CaCu3O4", "space_group": "Pm-3n", "share_of_atoms": 0.2, "formation_energy_eV_per_atom": -1.402, "structure_is_from": "the Materials Project"}], "energy_above_that_mixture_meV_per_atom": 26}, "structure": {"cell": {"a": 5.484, "c": 6.623}, "sites": [["Sr", "2a", 0, 0, 0], ["Ca", "2b", 0, 0, 0.5], ["Cu", "4d", 0, 0.5, 0.25], ["O", "8f", 0.25, 0.25, 0.25]], "relaxed_in": "r²SCAN", "before_relaxation": {"source": "a calculated one from the Alexandria database", "space_group": "I4/mmm", "cell": {"a": 5.539, "c": 6.705}, "sites": [["Sr", "2a", 0, 0, 0], ["Ca", "2b", 0, 0, 0.5], ["Cu", "4d", 0, 0.5, 0.25], ["O", "8f", 0.25, 0.25, 0.25]]}}, "notes_on_the_results": {"notes": ["Through its 8 O, Sr shares faces with 2 Ca, edges with 4 Ca and 8 Cu, and corners with 8 Sr. Through its 8 O, Ca shares faces with 2 Sr, edges with 4 Sr and 8 Cu, and corners with 8 Ca. Through its 4 O, Cu shares edges with 4 Sr and 4 Ca, and corners with 4 Cu (Cu–O–Cu 180°).", "Another structure of this formula, one from the Materials Project in space group Amm2, is level with the crystal, and its volume is about 8% larger.", "The band gap is indirect, from the zone-boundary point k = (0.5, 0, 0.5) to the zone-boundary point k = (0.5, 0.5, 0.5). The least direct gap lies at the zone-boundary point k = (0.5, 0.5, 0). Here k is in the reciprocal axes of the conventional cell.", "Without a U, the gap in r²SCAN of a compound with moments on an open d shell can be several times too narrow."]}, "run_times": {"relaxation_and_ground_state": ["The learned potential PET-MAD, first guess at the structure, which DFT may not use (8 atoms): 13 s on 4 vCPUs (AMD EPYC).", "r²SCAN single point, 13 runs: from 6 s (8 atoms, 360 k-points, light settings) to 28 s (16 atoms, 144 k-points, spin-polarised, light settings) on 4 vCPUs (AMD EPYC), summing to 3.2 min.", "r²SCAN single point, 2 runs (16 atoms, 180 k-points, spin-polarised, light settings): 12 to 16 s each on 16 vCPUs (AMD EPYC).", "r²SCAN relaxation, 5 runs (8 atoms, 384 k-points, spin-polarised): from 8 s (4 steps) to 12 s (5 steps) on 16 vCPUs (AMD EPYC), summing to 48 s.", "r²SCAN single point with band energies (8 atoms, 384 k-points, bands at 116 k-points, spin-polarised): 13 s on 16 vCPUs (AMD EPYC).", "r²SCAN single point with band energies (8 atoms, 384 k-points, bands at 41 k-points, spin-polarised): 35 s on 4 vCPUs (AMD EPYC).", "Together these used 40 vCPU-minutes."]}}